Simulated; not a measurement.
{"formula": "KNiNpSe3", "space_group": "P2_1/m", "property": "band gap", "method": {"name": "HSE06, without phonons or spin–orbit coupling", "program": "dft", "known_error": "In our tests HSE06 left no gap in two magnets that are measured to have one of about 1 eV or more."}, "notes": ["The calculation keeps the crystal's symmetry, so it could miss a gap that needs orbitals or charges to order, or atoms to pair.", "The remaining notes are on the crystal's structure and ground state.", "A partly filled 5f shell has several states in r²SCAN, and a calculation can end in one that is up to 0.1 eV per atom above the lowest, with another gap and another ranking of the magnetic orders.", "The ground state's moments on neptunium are the spins alone, without the orbital moments that spin–orbit coupling brings. The real moments on neptunium, and their order, may be quite different, or they may vanish.", "r²SCAN puts the filled 5f levels of neptunium too high and the empty ones too low, which can close a gap.", "Without a U, r²SCAN+rVV10 can turn an insulating sulfide or selenide with moments into a metal, as r²SCAN did GaV₄S₈ in our tests, though most such metals had no gap in HSE06 either.", "r²SCAN+rVV10 can give a metal moments that are too large, or that the real one lacks, and can choose the wrong order."], "caution": "The crystal's structure or ground state is in some doubt; see the notes after the results.", "values": {"band_gap_eV": 0.0}, "structure": {"cell": {"a": 9.065, "b": 4.076, "c": 9.271, "beta": 106.31}, "sites": [["K", "2e", 0.1909, 0.25, 0.2315], ["Ni", "2e", 0.0788, 0.25, 0.5855], ["Np", "2e", 0.6738, 0.25, 0.1604], ["Se", "2e", 0.1114, 0.25, 0.853], ["Se", "2e", 0.5501, 0.25, 0.8345], ["Se", "2e", 0.8076, 0.25, 0.4772]], "relaxed_in": "r²SCAN+rVV10", "starting_structure": "a calculated one from the Alexandria database"}, "ground_state": {"method": "r²SCAN+rVV10", "program": "dft", "energy_above_hull_meV_per_atom": 43, "band_gap_eV": 0.0, "band_gap_with_spin_orbit_eV": 0.0, "magnetic_order": "antiferromagnetic", "kind_of_order_is_decided_in_this_method": false}, "notes_on_the_results": {"notes": ["The valence and conduction bands overlap, by at least 0.03 eV.", "The remaining notes are on the crystal's structure and ground state.", "The magnetic order is undecided, since the lowest states are too close to rank with confidence."]}, "run_times": {"this_property": ["HSE06 single point with band energies, 2 runs (24 atoms, 24 k-points, bands at 7 k-points, spin-polarised): 57 min to 1.8 h each on 32 vCPUs (Intel Xeon).", "PBEsol+U single point, 3 runs (24 atoms, 6 k-points, spin-polarised): 2.0 to 3.0 min each on 4 vCPUs (Intel Xeon), summing to 7.2 min.", "PBEsol+U search for the lowest filling of the orbitals (24 atoms, 6 k-points, spin-polarised, light settings): 15 min on 4 vCPUs (Intel Xeon).", "Together these used 88 vCPU-hours."]}}